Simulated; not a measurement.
{"formula": "CuMg3O4", "space_group": "Cmmm", "property": "relaxed structure and formation energy", "method": {"name": "r²SCAN", "program": "dft", "known_error": "On oxides and halides in our tests, it missed measured formation enthalpies by 0.07 eV per atom and volumes by 1% on average. Its competing phases and elements may have used one too. Put on one zero, their energies agreed within 0.13 meV per atom in nine of ten, but about one magnetic run in fifty ended in another state."}, "notes": ["The hull is built from a list of measured and predicted phases of these elements, in the same method. Most of those were relaxed by a learned potential and then loosely by DFT, which in a few left the potential's cell as it was.", "In our tests the cohesive energies of 22 transition metals missed by 0.4 eV per atom on average, and a compound carries its elements' errors in proportion.", "A label such as Mg1 counts that element's sites, in the structure's order.", "The formation energy is relative to fcc Cu, hcp Mg and O₂ molecules.", "Its gap is called direct or indirect in the zone of the magnetic cell, which is twice as large as the crystal's primitive cell and folds its bands.", "r²SCAN can choose the wrong magnetic order, or give one to a crystal that really has none."], "caution": "Some of these results are doubtful; see the notes after them.", "structure": {"cell": {"a": 6.068, "b": 8.168, "c": 3.023}, "sites": [["Cu", "2a", 0, 0, 0], ["Mg", "2b", 0.5, 0, 0], ["Mg", "4f", 0.25, 0.25, 0.5], ["O", "4h", 0.267, 0, 0.5], ["O", "4i", 0, 0.2416, 0]], "relaxed_in": "r²SCAN", "before_relaxation": {"source": "a calculated one from the Alexandria database", "space_group": "Cmmm", "cell": {"a": 6.106, "b": 8.323, "c": 3.052}, "sites": [["Cu", "2a", 0, 0, 0], ["Mg", "2b", 0.5, 0, 0], ["Mg", "4f", 0.25, 0.25, 0.5], ["O", "4h", 0.266, 0, 0.5], ["O", "4i", 0, 0.2446, 0]]}}, "values": {"formation_energy_eV_per_atom": -2.358, "energy_above_hull_meV_per_atom": 64, "cohesive_energy_eV_per_atom": 4.91, "band_gap_eV": 0.42, "gap_is_direct": false, "least_direct_gap_eV": 0.57, "density_g_per_cm3": 4.44, "volume_Å3_per_atom": 9.36, "magnetic_order": "antiferromagnetic", "kind_of_order_is_decided_in_this_method": true, "net_moment_μB_per_formula_unit": 0.0, "dimensions_of_bonding": 3, "is_polar": false, "nearest_neighbours_Å": {"Cu–O": 1.97, "Mg–O": 2.04}, "neighbours": {"Cu": "6 O (2 at 1.97 and 4 at 2.22 Å, the nearest two 180° apart) [CuO₆ octahedron, uneven bonds, angles 86 to 94°]", "Mg1": "6 O (4 at 2.07 and 2 at 2.11 Å) [MgO₆ octahedron, angles 86 to 94°]", "Mg2": "6 O (2 at 2.04 and 4 at 2.14 Å) [MgO₆ octahedron]", "O1": "4 Mg (2 at 2.04 and 2 at 2.07 Å) and 2 Cu at 2.22 Å", "O2": "1 Cu at 1.97 Å and 5 Mg (1 at 2.11 and 4 at 2.14 Å)"}, "shortest_distances_of_other_pairs_Å": {"Cu–Mg": 2.96, "Mg–Mg": 2.96, "Cu–Cu": 3.02}, "lowest_mixture_of_other_formulas": [{"formula": "MgO", "space_group": "Fm-3m", "share_of_atoms": 0.75, "formation_energy_eV_per_atom": -2.973, "structure_is_from": "the Materials Project"}, {"formula": "CuO", "space_group": "C2/c", "share_of_atoms": 0.25, "formation_energy_eV_per_atom": -0.771, "structure_is_from": "the Materials Project"}], "energy_above_that_mixture_meV_per_atom": 64}, "notes_on_the_results": {"notes": ["A learned potential took the relaxation's first steps, and DFT finished it. Its relaxation looked for no distortion of lower symmetry, except any that an order of spins or orbitals brings. A separate calculation of its harmonic phonons, in the same method, gave an imaginary mode. That may mean that the crystal would distort at 0 K, but in a metal or a magnet it can also be only an error of that calculation. These values are for the structure as given.", "Through its 6 O, Cu shares edges with 2 Cu and 10 Mg, and corners with 6 Mg. Through its 6 O, Mg1 shares edges with 2 Cu and 10 Mg, and corners with 6 Cu. Through its 6 O, Mg2 shares edges with 4 Cu and 8 Mg, and corners with 6 Mg (Mg–O–Mg 174 to 176°).", "Another structure of this formula, one from the Materials Project in space group Pm-3m, lies 33 meV per atom below the crystal. That structure has a formation energy of −2.391 eV per atom and 9.3 Å³ per atom, and is listed with 8 atoms in its primitive cell. On its own mesh of k-points, that structure's gap is zero in r²SCAN (a full calculation may find another magnetic order, and a gap that differs by about 1 eV).", "Without a U, the gap in r²SCAN of a compound with moments on an open d shell can be several times too narrow."]}, "run_times": {"relaxation_and_ground_state": ["The learned potential PET-MAD, first guess at the structure, which DFT may not use (8 atoms): 11 s on 4 vCPUs (Intel Xeon).", "r²SCAN single point, 9 runs: from 4 s (8 atoms, 336 k-points, light settings) to 15 s (16 atoms, 192 k-points, spin-polarised, light settings) on 4 vCPUs (AMD EPYC), summing to 83 s.", "r²SCAN single point, 6 runs (spin-polarised): from 7 s (16 atoms, 168 k-points, light settings) to 12 s (32 atoms, 96 k-points, light settings) on 16 vCPUs (AMD EPYC), summing to 58 s.", "r²SCAN relaxation (8 atoms, 504 k-points, spin-polarised, 6 steps): 11 s on 16 vCPUs (AMD EPYC).", "r²SCAN single point with band energies, 3 runs (16 atoms, 576 k-points, spin-polarised): from 11 s (bands at 17 k-points) to 21 s (bands at 174 k-points) on 16 vCPUs (AMD EPYC), summing to 47 s.", "Together these used 37 vCPU-minutes."]}}